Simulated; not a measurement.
{"material": "amorphous Si₇₁B₂₁Ca₈ oxynitride with 20% N", "nominal_atomic_percent": {"B": 7.92, "Ca": 3.02, "N": 12.45, "O": 49.81, "Si": 26.79}, "how_its_cells_were_made": "The learned potential PET-MAD-S 1.6 cooled 6 melts of about 98 atoms (starting temperature 3900 to 4500 K) at 110 to 120 K/ps, with its pressure corrected to DFT's, to 45% of their starting temperature, and then to 300 K in a few ps. VASP, in r²SCAN+rVV10 without spin, then relaxed each glass's atoms and volume at 0 K. Springs kept the hot anions from pairing. So fast a quench leaves more disorder than a real glass has, and the composition may really crystallise or unmix.", "caution": "Some of these results are doubtful; see the notes after them.", "cell": "Number 5 of 6. One cell's values scatter about the glass's.", "atoms_in_the_cell": {"B": 8, "Ca": 3, "N": 12, "O": 49, "Si": 26}, "structure": {"method": "A learned potential's quench, last relaxed in r²SCAN+rVV10 by our DFT code.", "cubic_cell_side_angstrom": 11.055, "positions_angstrom": {"B": [[8.22, 6.92, 3.39], [10.8, 7.94, 10.63], [1.72, 6.88, 10.48], [2.29, 9.98, 1.88], [10.92, 6.55, 1.77], [7.87, 5.2, 1.7], [5.0, 8.13, 7.48], [2.99, 2.11, 4.52]], "Ca": [[4.04, 3.18, 0.55], [6.44, 5.84, 9.72], [9.3, 7.54, 7.49]], "N": [[8.58, 2.21, 11.05], [2.46, 6.47, 0.39], [3.61, 0.92, 5.02], [10.55, 5.9, 6.37], [8.4, 3.99, 2.31], [5.54, 10.78, 5.91], [10.35, 3.83, 4.34], [6.25, 1.24, 9.88], [8.15, 8.29, 3.52], [8.33, 9.44, 6.13], [7.3, 0.16, 1.26], [6.1, 9.07, 7.73]], "O": [[1.28, 3.86, 6.25], [1.31, 2.14, 8.48], [4.76, 5.21, 0.0], [3.82, 5.96, 4.7], [7.37, 0.55, 7.54], [4.25, 7.87, 6.4], [9.85, 3.29, 8.21], [3.7, 4.79, 2.21], [0.22, 9.16, 0.15], [1.7, 4.75, 3.85], [9.58, 8.19, 9.77], [10.6, 2.59, 1.89], [0.93, 4.78, 8.56], [4.62, 0.84, 0.93], [8.72, 6.05, 4.33], [1.85, 10.98, 1.04], [7.37, 4.78, 0.43], [10.65, 0.66, 0.0], [4.58, 7.16, 2.05], [4.78, 7.55, 8.81], [6.16, 9.18, 2.01], [4.42, 9.39, 3.86], [3.47, 9.4, 1.53], [10.59, 9.06, 4.62], [5.09, 1.92, 7.45], [0.37, 7.33, 2.77], [8.67, 9.02, 1.07], [8.24, 5.59, 8.42], [10.74, 5.21, 2.01], [7.74, 6.43, 2.15], [8.51, 10.6, 3.48], [0.1, 3.2, 10.5], [6.21, 2.63, 1.48], [3.11, 0.27, 7.55], [1.63, 2.18, 4.32], [1.97, 7.92, 4.84], [7.23, 3.19, 8.29], [1.46, 10.76, 9.49], [2.24, 6.26, 6.86], [1.55, 9.66, 2.98], [5.63, 0.7, 3.34], [0.81, 7.4, 9.7], [6.96, 8.25, 10.23], [10.5, 6.95, 0.55], [8.41, 4.22, 6.17], [4.82, 9.97, 10.08], [3.78, 3.24, 4.28], [8.33, 10.52, 9.94], [3.49, 1.37, 9.85]], "Si": [[3.3, 4.73, 3.79], [0.92, 5.29, 6.99], [3.89, 6.04, 1.09], [0.77, 10.61, 10.95], [0.82, 8.48, 3.81], [8.5, 4.13, 7.79], [10.28, 2.18, 0.36], [7.7, 0.72, 10.78], [9.54, 5.05, 5.31], [4.33, 0.76, 6.57], [8.94, 9.39, 4.57], [5.71, 8.84, 9.35], [3.03, 7.02, 5.68], [10.05, 3.92, 2.67], [0.27, 3.35, 8.9], [7.67, 3.23, 0.99], [6.52, 1.74, 8.22], [7.76, 9.61, 2.31], [6.97, 10.21, 6.71], [2.28, 0.9, 8.79], [4.68, 8.74, 2.38], [8.43, 9.01, 10.56], [4.79, 0.51, 10.39], [6.01, 1.0, 1.84], [0.92, 3.6, 4.7], [4.8, 10.87, 4.41]]}}, "density": {"method": "The volume that VASP's r²SCAN+rVV10 gave after the learned potential's quench.", "known_error": "It was 4% from the measured density (root mean square) in 45 oxide glasses and dense films.", "g_per_cm3": 2.32}, "thermal_conductivity": {"method": "Calculated by the harmonic theory of Allen and Feldman, in r²SCAN+rVV10 without spin, by our plane-wave PAW DFT code. That relaxed the cell's atoms again at its volume, to 0.003 eV/Å, and found its force constants by perturbation theory, at 500 eV and Γ. They were interpolated to 4×4×4 wavevectors, with the long-ranged forces of the Born charges. A mode's diffusivity sums its couplings to the others by the heat flux, and we gave that sum's delta function a Gaussian's standard deviation of 1.7 meV, which is four spacings of the lower half of the modes. The modes have Bose–Einstein statistics, and the structure is frozen at every temperature. Anharmonicity, the long free paths of sound waves, any electrons' heat and a film's interfaces are left out.", "known_error": "It usually reads low, and it failed its check on films. For about 55 bulk oxide glasses at room temperature, it gave a median 0.8 of the measured value, and 0.65 to 1.1 for eight in ten. About a quarter of those were measured as diffusivities, which we multiplied by our own heat capacities. For 19 oxide and nitride films the median was 0.8 too, but that range was 0.5 to 1.6, and it predicted the changes between one laboratory's films no better than assuming none. In–Zn and In–Ga–Zn oxides read 0.45 to 0.75, and no oxide of Hf or Zr could be checked. Other temperatures are nearly unchecked, and the cold values can be much lower still, as Si₃N₄'s was at 100 K.", "at_300_k_w_per_m_k": 0.835, "along_x_y_and_z_at_300_k_w_per_m_k": [0.824, 0.814, 0.866], "by_temperature_w_per_m_k": {"100 K": 0.388, "150 K": 0.557, "200 K": 0.678, "250 K": 0.767, "300 K": 0.835, "400 K": 0.928, "500 K": 0.986, "600 K": 1.02}}, "dielectric_response": {"method": "Perturbation theory in r²SCAN+rVV10 by our DFT code, on a shifted 2×2×2 mesh, with the ions' part from the harmonic modes at Γ. One soft mode can dominate that part in a cell.", "known_error": "These weren't themselves checked against measurements. In 356 oxide cells both constants were a median 2% above those of a method in VASP, whose static constant erred by about 25% against measured oxides. That one was 1.6 to 1.8 times too high for five of nine films with much La or Zr, and only 0.4 to 0.6 of the four highest measured constants, those of Nb₂O₅, SrTa₂O₆, LaLuO₃ and a bismuth borate.", "electronic_dielectric_constant": 2.46, "static_dielectric_constant": 4.94, "mean_born_charges_e": {"B": 2.14, "Ca": 2.38, "N": -1.98, "O": -1.68, "Si": 3.16}}, "notes_on_the_results": {"caution": ["In this cell, as last relaxed in r²SCAN+rVV10 by our DFT code, boron has only two neighbours within 2 Å at 1 of 8 sites. The learned potential's fast quench often leaves such atoms, which a real glass needn't have. In r²SCAN+rVV10, cells with them typically have a harmonic mode at 1,800 to 2,100 cm⁻¹, which cells without them lack."]}, "run_times": ["r²SCAN+rVV10 relaxation, perturbation theory with a field and Allen–Feldman sums in our DFT code (98 atoms): 357 s on 16 vCPUs (AMD EPYC)."]}